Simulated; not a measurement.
{"formula": "InGaP2", "space_group": "P-4m2", "property": "point defect", "of": {"defect": "Mg on Ga's site"}, "method": {"name": "r²SCAN supercell at one k-point, searched from several starting structures in PBEsol, corrected for its size, and set against HSE06's band edges, with the energies of the states that are stable or nearly so from a larger supercell of 96 atoms", "program": "VASP 6.6.1, with our DFT code for the band edges and the permittivity, and pydefect 0.10.1 for the correction", "known_error": "Twenty-four acceptors' levels were 0.26 eV from measured ones on average, and mostly too deep; formation energies were 0.5 eV off for Schottky and Frenkel pairs, nearly all in halides, and a like calculation of neutral oxygen vacancies was 0.8 eV off; those tests had no larger supercell, with which 21 acceptors' error fell from 0.22 to 0.16 eV."}, "notes": ["Charges from +1 to −1 were calculated, in a supercell of 48 atoms whose images lie 10.6 Å apart. There, at one mean-value k-point, away from Γ, VASP relaxed seven defect structures with PBEsol, and then, with r²SCAN, the best at each charge that the defect held. A relaxation stops, often at its first step in the second functional, once it is predicted to gain under 4 meV more in the first or 8 meV in the second, and that gain is counted. One that runs out of steps may have up to 50 meV left. The size correction (after Kumagai and Oba) uses a static permittivity of 12.2 to 12.3 by axis.", "Only the nearest neighbours are listed, so longer bonds may be left out.", "The remaining notes are on the crystal's structure and ground state.", "The gap in r²SCAN is typically 20 to 30% too narrow, by our tests."], "caution": "The crystal's structure or ground state is in some doubt; see the notes after the results.", "structure": {"cell": {"a": 4.002, "c": 5.718}, "sites": [["In", "1a", 0, 0, 0], ["Ga", "1c", 0.5, 0.5, 0.5], ["P", "2g", 0, 0.5, 0.2714]], "relaxed_in": "r²SCAN", "starting_structure": "an ordered model of a disordered alloy, made by putting other elements into a structure from the Materials Project or the Crystallography Open Database and relaxing it with the learned potential PET-OMat"}, "values": {"host_band_gap_eV": 1.75, "stable_charges": [0, -1], "transition_levels": [{"charges": "0/-1", "above_valence_band_eV": 0.04, "below_conduction_band_eV": 1.71, "kind": "shallow acceptor"}], "formation_energy_with_fermi_level_at_valence_band_top_eV": {"0": 1.04, "-1": 1.08}, "formation_energy_with_fermi_level_in_mid_gap_eV": 0.2, "growth_for_these_energies": {"favours_the_defect": "most", "chemical_potentials_from_elements_at_0_K_eV": {"Mg": -1.25, "Ga": -0.86}, "in_equilibrium_with": ["the phases into which the crystal would decompose, in its place", "solid InP from the Materials Project", "solid Mg₃P₂ from the Materials Project", "solid MgP₄ from the Materials Project"]}}, "ground_state": {"method": "r²SCAN", "program": "our DFT code", "energy_above_hull_meV_per_atom": 29, "magnetic_order": "none"}, "notes_on_the_results": {"notes": ["Aligned by the mean electrostatic potential, HSE06's valence-band top lies 0.25 eV below r²SCAN's, and its conduction-band bottom 0.15 eV above r²SCAN's, whose gap is 1.35 eV with the supercell's settings. Unless it is said below, a deep level stays put while those edges move, so its depth changes by that edge's shift.", "With r²SCAN, VASP also relaxed the states that are stable or nearly so in a larger supercell, of 96 atoms whose images lie 14.0 Å apart, and corrected them likewise. That changed their energies by −0.24 eV at 0 and −0.01 eV at −1. The results include those changes, while the structures and any other state's energy are the first cell's. Counting from the valence-band top, the first cell alone gave (0/−1) shallow, about 0.038 eV from the valence-band top by a hydrogen-like model.", "The level (0/−1) is shallow: no deeper state of its hole was found by a search that began in PBEsol, and a hydrogen-like model with a calculated band mass of 0.42 free-electron masses binds it by roughly 0.038 eV.", "At a charge of −1, it has 4 P at 2.49 Å, where Ga had 4 P at 2.39 Å.", "These energies put the crystal 29 meV per atom above its competing phases of other formulas, which is within the functional's error, so it is taken as level with them, which narrows the chemical potentials' range or fixes them.", "With the Fermi level less than 0.68 eV below the conduction-band bottom its energy is below zero, so it would form until it had pushed the Fermi level back.", "The remaining notes are on the crystal's structure and ground state.", "Another structure of this formula, one from Alexandria in space group I-42d, lies 17 meV per atom below the crystal."]}, "run_times": {"this_property": ["Our DFT code, r²SCAN single point (4 atoms, 96 k-points): 8 s on 4 vCPUs (Intel Xeon Platinum 8488C).", "Our DFT code, HSE06 single point with band energies (4 atoms, 245 k-points, bands at 1 k-point): 27 s on 16 vCPUs (AMD EPYC).", "Our DFT code, r²SCAN single point with band energies (4 atoms, 245 k-points, bands at 4 k-points): 6 s on 4 vCPUs (AMD EPYC).", "Our DFT code, r²SCAN DFPT Γ-point phonons, permittivity and Born charges with their ground state (4 atoms, 256 k-points, 864-point k-mesh for the density and further k-points of its own for the field's response): 58 s on 4 vCPUs (Intel Xeon 6975P-C).", "pydefect, finite-size charge corrections, 8 runs: 2 to 3 s each on 4 vCPUs (AMD EPYC), summing to 17 s.", "Its runs, timed or not, include those on the perfect crystal, and any on an element, but not those behind its hull of competing phases."]}}